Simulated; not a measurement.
{"material": "amorphous Si₉₅Ba₅ oxynitride with 19% N", "family": "silicate glasses and oxynitrides", "design": {"base": "Si", "second": "Ba", "second_percent": 5, "third": null, "third_percent": 0, "fourth": null, "fourth_percent": 0, "nitrogen": 19}, "nominal_atomic_percent": {"Ba": 1.8, "N": 12.17, "O": 51.87, "Si": 34.16}, "method": "The learned potential PET-MAD-S 1.6 cooled 6 melts of about 99 atoms (starting temperature 4000 to 4500 K) at 89 to 99 K/ps, with its pressure corrected to DFT's, to 45% of their starting temperature, and then to 300 K in a few ps. r²SCAN+rVV10 then relaxed each glass's atoms and volume at 0 K. Springs kept the hot anions from pairing. So fast a quench leaves more disorder than a real glass has, and the composition may really crystallise or unmix. VASP then calculated the cells in r²SCAN+rVV10 at one k-point, without spin. A cell counts as relaxed if no force is over 0.15 eV/Å. A learned potential proposes how the ions follow a strain or a field, and directions in which it slides are pinned. That can leave one cell's modulus a fifth too high. The moduli are Voigt's averages, an upper bound. Neighbours are counted within 1.32 times the cation's usual distance to its three nearest anions, and their means are over the cations. The mean bond length averages each kind of bond's median. The formation energy is from the elements' crystals and molecules, whose runs had their own cutoff and k-meshes, with no correction. The electrons' responses are plain r²SCAN's. The spectrum is of independent electrons on a finer mesh, with the empty bands raised by HSE06's shift. Tauc's line is fitted where α is 30,000 to 200,000 per cm, and no gap is given where it ends well below the cells' lowest transitions. The index is at 633 nm, from ε∞ in a finite field, with that spectrum's dispersion.", "check_against_measurements": {"summary": "Against measurements on dense films and bulk glasses of oxides and oxynitrides, this method's mean error, and its root-mean-square error in a change, were: density 1% low and 5% (45 cases); Young's modulus 18% low and 21% (29 cases); index 1% high and 3% (34 cases); dielectric constant κ 3% low and 37% (76 cases); Tauc gap 13% low and 23% (31 cases, and 1 with no value). Over amorphous materials of all sorts, they were 1% high and 2% for 50 bond lengths, and 1% high and 13% for 53 coordination numbers. No formation energy or thermal conductivity was compared.", "properties": {"density": {"bar": "met", "least_change_taken_as_resolved": "12%"}, "Young's modulus": {"bar": "missed, with an error in a change of 21% (23% among films), against a bar of 11% and 64% for predicting no change", "least_change_taken_as_resolved": "26%"}, "refractive index": {"bar": "missed, with an error in a change of 4.1% among films, against a bar of 3.5% and 19% for predicting no change", "least_change_taken_as_resolved": "7%"}, "dielectric constant κ": {"bar": "missed, with an error in a change of 37% (45% among films), against a bar of 15% and 90% for predicting no change", "least_change_taken_as_resolved": "57%"}, "Tauc gap": {"bar": "missed, with an error in a change of 23%, against a bar of 9% and 39% for predicting no change", "least_change_taken_as_resolved": "26%"}, "mean bond length": {"bar": "missed, with an error in a change of 2.7% among films, against a bar of 2% and 22% for predicting no change", "least_change_taken_as_resolved": "4%"}, "mean coordination number": {"bar": "missed, with an error in a change of 13% (15% among films), against a bar of 10% and 69% for predicting no change", "least_change_taken_as_resolved": "17%"}}}, "density_g_per_cm3": {"mean": 2.583, "standard_error": 0.032, "cells": 6}, "youngs_modulus_gpa": {"mean": 82.983, "standard_error": 3.892, "cells": 6}, "refractive_index": {"mean": 1.579, "standard_error": 0.004, "cells": 4}, "static_dielectric_constant": {"mean": 5.155, "standard_error": 0.11, "cells": 4}, "tauc_gap_ev": {"mean": 5.237, "standard_error": 0.39, "cells": 4}, "mean_coordination": {"mean": 4.112, "standard_error": 0.02, "cells": 6}, "mean_bond_length_angstrom": {"mean": 1.757, "standard_error": 0.007, "cells": 6}, "formation_energy_ev_per_atom": {"mean": -2.541, "standard_error": 0.013, "cells": 6}, "reuss_lower_bound_on_youngs_modulus_gpa": 75.221, "neighbours": {"Ba": {"N": {"number": 0.909, "median_distance_angstrom": 2.936}, "O": {"number": 5.636, "median_distance_angstrom": 2.971}}, "N": {"Ba": {"number": 0.139, "median_distance_angstrom": 2.936}, "Si": {"number": 2.75, "median_distance_angstrom": 1.725}}, "O": {"Ba": {"number": 0.201, "median_distance_angstrom": 2.971}, "Si": {"number": 1.974, "median_distance_angstrom": 1.625}}, "Si": {"N": {"number": 0.975, "median_distance_angstrom": 1.725}, "O": {"number": 3.005, "median_distance_angstrom": 1.625}}}, "spectrum": {"note": "Near and below the gap it includes the defect states that so fast a quench leaves.", "photon_energy_ev": [4.2, 4.7, 5.2, 5.7, 6.2, 6.7, 7.2, 7.7, 8.2], "epsilon_2": [0.0, 0.007, 0.017, 0.061, 0.139, 0.294, 0.397, 0.543, 0.814]}, "notes_on_the_results": {"remarks": ["HSE06's highest filled and lowest empty levels at Γ, which may be a defect's, lie 3.97, 4.47, 4.38, 4.62 eV apart in the cells. It puts the six levels on each side of the gap 0.97 eV further apart, on average, than r²SCAN does.", "Tauc's line is fitted to the cells' mean r²SCAN spectrum of independent electrons, raised by that much, where α is 30,000 to 200,000 cm⁻¹. α first reaches 10,000 cm⁻¹ at 5.55 eV and 100,000 cm⁻¹ at 7.60 eV.", "The cells' own indices are 1.570, 1.588, 1.579, 1.579, and those cells' mean density is 2.549 g/cm³."]}, "run_times": ["melt and quench on the learned potential PET-MAD-S 1.6 (with VASP's single points, to correct its pressure), 6 runs (97 to 100 atoms): 5,635 to 6,951 s each on 4 vCPUs (AMD EPYC).", "r²SCAN+rVV10 relaxation in VASP, 6 runs (97 to 100 atoms): 338 to 696 s each on 16 vCPUs (AMD EPYC, Intel Xeon).", "r²SCAN response to a field in VASP, 4 runs (97 to 100 atoms): 760 to 961 s each on 16 vCPUs (Intel Xeon).", "r²SCAN response to a field in VASP (again, by damped steps, as the Born charges had missed their sum rule), 2 runs (97 to 100 atoms): 1,122 to 1,528 s each on 16 vCPUs (AMD EPYC, Intel Xeon).", "r²SCAN+rVV10 force constants in VASP, 4 runs (97 to 100 atoms): 405 to 521 s each on 16 vCPUs (AMD EPYC, Intel Xeon).", "r²SCAN+rVV10 elastic constants in VASP, 6 runs (97 to 100 atoms): 737 to 1,424 s each on 16 vCPUs (AMD EPYC, Intel Xeon).", "HSE06 levels in VASP, 4 runs (97 to 100 atoms): 136 to 256 s each on 16 vCPUs (AMD EPYC, Intel Xeon).", "r²SCAN optical spectrum in VASP, 4 runs (97 to 100 atoms): 399 to 870 s each on 16 vCPUs (AMD EPYC, Intel Xeon)."]}